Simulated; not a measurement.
{"formula": "SrLaIr", "space_group": "P3m1", "property": "one free layer's structure and bands, and the energy to peel it off the crystal", "method": {"name": "r²SCAN+rVV10", "program": "dft", "known_error": "Layers with moments or a Hubbard U are all but untested against measurement, and in our tests of r²SCAN+rVV10 on others its exfoliation energies lay within the wide scatter of measurements for three crystals and 35% under the one measurement for a fourth, and of gapless layers only graphene has been compared, whose work function it put 0.3 eV too low."}, "notes": ["The layer is polar, so its work functions are for its lower face and then its upper one, by the heights in its structure.", "The layer's values leave out spin–orbit coupling.", "r²SCAN can give a metal moments that the real one lacks, so the layer's may be false, and so may the bands that it has with them.", "The layer was relaxed with about 14 Å of vacuum between its images, keeping its symmetry, and wasn't tested for distortions or unstable vibrations. Its cell is converged to about 0.3% by its stress, with any steps made between relaxations in fixed cells.", "The space group and the ground state are the bulk crystal's, as are the sizes of the errors in the later notes, though their warnings about the method hold for the layer too."], "caution": "Some of these results are doubtful; see the notes after them.", "structure": {"free_layer": {"layer_group_in_its_standard_setting": "p3m1", "cell": {"a": 4.244, "b": 4.244, "gamma": 120.0}, "columns": ["element", "x", "y", "height_Å"], "atoms": [["Sr", 0.0, 0.0, -1.533], ["La", 0.6667, 0.3333, 1.533], ["Ir", 0.3333, 0.6667, 0.208]], "relaxed_in": "r²SCAN+rVV10"}, "bulk_crystal": {"cell": {"a": 4.218, "c": 6.902}, "sites": [["Sr", "1a", 0, 0, 0], ["La", "1b", "1/3", "2/3", 0.4569], ["Ir", "1c", "2/3", "1/3", 0.2624]], "relaxed_in": "r²SCAN+rVV10", "starting_structure": "a calculated one from the Alexandria database"}}, "values": {"exfoliation_energy_meV_per_Å2": 44.3, "exfoliation_energy_meV_per_atom": 228, "exfoliation_energy_from_a_better_stacking_meV_per_Å2": 46.1, "layer_band_gap_eV": 0.0, "layer_states_at_fermi_level_per_eV_per_atom": 0.74, "layer_work_function_eV": [2.63, 2.94], "layer_step_in_vacuum_level_eV": 0.31, "layer_magnetic_order": "ferromagnetic", "layer_net_moment_μB_per_formula_unit": 0.34, "layer_thickness_between_outermost_nuclei_Å": 3.07, "layer_strain_when_freed_percent": 0.6, "layer_spacing_in_the_crystal_Å": 6.9, "shortest_contact_between_layers_Å": 4.47}, "ground_state": {"method": "r²SCAN+rVV10", "program": "dft", "energy_above_hull_meV_per_atom": 112, "magnetic_order": "none"}, "notes_on_the_results": {"notes": ["Those differ slightly, which adds to the error of any difference between the runs, and can by itself fail a check.", "By an estimate from runs of rigid layers, the crystal would gain 1.8 meV/Å² by sliding its layers to another stacking.", "Unlike the crystal, the free layer has moments, from a start with parallel spins, which alone was tried.", "The shortest contact between the crystal's layers is Sr–La, which may be partly a chemical bond, unlike those in the van der Waals crystals of our tests.", "The remaining notes are on the crystal's structure and ground state.", "Another structure of this formula, one from Alexandria in space group P2_1/m, lies 74 meV per atom below the crystal."]}, "run_times": {"this_property": ["r²SCAN+rVV10 single point, 4 runs (3 atoms, 1,690 k-points): 11 to 50 s each on 4 vCPUs, summing to 1.8 min.", "r²SCAN+rVV10 single point (3 atoms, 1,690 k-points): 38 s on 16 vCPUs (Intel Xeon).", "r²SCAN+rVV10 single point, 4 runs (3 atoms, 169 k-points, cell with vacuum): from 10 s to 73 s (spin-polarised) on 4 vCPUs, summing to 2.6 min.", "r²SCAN+rVV10 relaxation in a fixed cell, 3 runs (3 atoms, 169 k-points, spin-polarised, cell with vacuum): from 32 s (3 steps) to 67 s (5 steps) on 16 vCPUs, summing to 2.7 min.", "r²SCAN+rVV10 single point with band energies (3 atoms, 169 k-points, bands at 115 k-points, spin-polarised, cell with vacuum): 23 s on 16 vCPUs (Intel Xeon).", "Together these used 77 vCPU-minutes."]}}